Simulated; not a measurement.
{"formula": "BiSCl", "space_group": "Pnma", "property": "relaxed structure and ground state", "method": {"name": "rVV10", "program": "VASP 6.6.1", "in_general": "The crystal is relaxed with density functional theory in VASP, a plane-wave PAW code, using rVV10, a nonlocal van der Waals functional, with spin. DFT starts from a learned potential's guess (PET-MAD or PET-OMat) where that lies near the starting structure, and from the starting structure too where the guess goes far. A few collinear magnetic orders are tried wherever a moment survives, and the relaxation keeps the starting symmetry unless such an order lowers it. All this is at 0 K, for perfectly ordered crystals, without zero-point energy, spin–orbit coupling or a Hubbard U. VASP gives the energies, forces and stresses, and our own optimiser moves the atoms and the cell, with the stress corrected for the finite cutoff.", "caveats": ["Spin–orbit coupling, which is left out, may narrow this gap. In our tests on 266 insulators with bismuth, pooled over methods from PBE and r²SCAN to hybrids and G₀W₀, it took 0.45 eV off the gap in the median, and up to 1.7."]}, "values": {"volume_Å3_per_atom": 26.38, "density_g_per_cm3": 5.8, "formation_energy_eV_per_atom": -0.785, "band_gap_eV": 1.71, "least_direct_gap_eV": 1.8, "magnetic_order": "none"}, "structure": {"cell": {"a": 7.855, "b": 4.053, "c": 9.943}, "sites": [["Bi", "4c", 0.1443, 0.25, 0.1342], ["S", "4c", 0.3206, 0.25, 0.4488], ["Cl", "4c", 0.015, 0.25, 0.6873]], "relaxed_in": "rVV10", "starting_structure": "a measured one from the Crystallography Open Database", "before_relaxation": {"space_group": "Pnma", "cell": {"a": 7.751, "b": 3.995, "c": 9.992}, "sites": [["Bi", "4c", 0.1397, 0.25, 0.1323], ["S", "4c", 0.3214, 0.25, 0.4514], ["Cl", "4c", 0.0194, 0.25, 0.6927]]}}, "measured": ["Measured at an unlisted temperature: a = 7.751 Å, b = 3.995 Å and c = 9.992 Å (Voutsas and Rentzeperis, Zeitschrift für Kristallographie 152, 109, 1980; COD 8103601). The relaxed volume is 2.3% larger. In the measured cell, the relaxed fractional coordinates put every atom within 0.07 Å of its measured place."], "notes_on_the_results": {"notes": ["Relaxed BiSCl: space group Pnma, 12 atoms in the primitive cell, 26.38 Å³ per atom, 5.80 g/cm³", "Neighbours: Bi has 4 S (1 at 2.67, 2 at 2.75 and 1 at 3.42 Å) and 4 Cl (2 at 2.97 and 2 at 3.40 Å). S has 4 Bi (1 at 2.67, 2 at 2.75 and 1 at 3.42 Å). Cl has 4 Bi (2 at 2.97 and 2 at 3.40 Å, the nearest two 86° apart).", "The strongest bonds, judged by their lengths, form chains, and the shortest contact between those is S–Cl at 3.37 Å.", "Formation energy: −0.785 eV per atom, from rhombohedral Bi (space group R-3m), orthorhombic S₈ (space group Fddd) and Cl₂ molecules.", "Magnetism: no moments survive from a start with parallel spins.", "Band gap (rVV10): 1.71 eV, indirect, from a point near k = (0, 0.17, 0) to Γ. At their nearest, the two edges' k-points lie 0.26 Å⁻¹ apart. The least direct gap is 1.80 eV, at Γ. Spin–orbit coupling, which is left out, may narrow this gap. In our tests on 266 insulators with bismuth, pooled over methods from PBE and r²SCAN to hybrids and G₀W₀, it took 0.45 eV off the gap in the median, and up to 1.7. Here k is in the reciprocal axes of the conventional cell."]}, "run_times": {"this_calculation": ["VASP, rVV10 single point (12 atoms, 16 k-points, spin-polarised, light settings): 75 s on 16 vCPUs (AMD EPYC).", "The learned potential PET-OMat, finite-difference Hessian to precondition DFT's relaxation, 2 runs (12 atoms): 12 s each on 4 vCPUs (AMD EPYC).", "VASP, rVV10 relaxation, 2 runs (12 atoms): 4.2 min (72 k-points, 3 steps) and 5.8 min (16 k-points, 7 steps) on 16 vCPUs (AMD EPYC).", "VASP, rVV10 single point with band energies (12 atoms, 36 k-points, bands at 109 k-points): 3.2 min on 16 vCPUs (AMD EPYC).", "Together these used 3.9 vCPU-hours."]}}